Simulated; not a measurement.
{"material": "amorphous Zn₅₆Hf₂₄Zr₁₁In₉ oxide", "nominal_atomic_percent": {"Hf": 10.02, "In": 3.76, "O": 58.25, "Zn": 23.38, "Zr": 4.59}, "how_its_cells_were_made": "The learned potential PET-MAD-S 1.6 cooled 6 melts of about 101 atoms (starting temperature 3900 to 4500 K) at 86 to 98 K/ps, with its pressure corrected to DFT's, to 45% of their starting temperature, and then to 300 K in a few ps. VASP, in r²SCAN+rVV10 without spin, then relaxed each glass's atoms and volume at 0 K. Springs kept the hot anions from pairing. So fast a quench leaves more disorder than a real glass has, and the composition may really crystallise or unmix.", "cell": "Number 6 of 6. One cell's values scatter about the glass's.", "atoms_in_the_cell": {"Hf": 11, "In": 2, "O": 59, "Zn": 24, "Zr": 5}, "structure": {"method": "A learned potential's quench, last relaxed in r²SCAN+rVV10 by our DFT code.", "cubic_cell_side_angstrom": 10.829, "positions_angstrom": {"Hf": [[4.98, 6.67, 4.94], [7.45, 10.17, 1.59], [6.8, 0.77, 7.47], [4.79, 2.21, 4.11], [2.21, 9.1, 9.84], [6.77, 3.64, 9.32], [7.46, 3.71, 5.93], [1.9, 8.02, 3.83], [4.63, 6.98, 8.87], [2.31, 4.18, 4.52], [0.18, 2.66, 2.66]], "In": [[0.93, 4.42, 8.12], [1.71, 6.15, 0.66]], "O": [[1.84, 8.59, 5.88], [9.16, 10.62, 0.31], [2.85, 3.3, 8.58], [7.88, 1.87, 9.09], [1.06, 1.09, 1.74], [7.58, 9.98, 8.34], [4.45, 8.56, 5.32], [5.19, 2.23, 10.07], [3.72, 2.89, 5.68], [4.94, 0.2, 7.84], [4.01, 4.08, 3.58], [2.78, 7.44, 2.09], [5.74, 9.46, 2.59], [5.62, 7.37, 10.65], [0.26, 6.24, 7.18], [10.29, 0.08, 8.15], [5.81, 5.02, 5.87], [4.45, 0.43, 5.06], [3.46, 9.68, 0.66], [2.85, 6.35, 4.59], [9.82, 3.05, 1.04], [6.12, 9.99, 10.82], [9.3, 2.52, 3.58], [0.65, 8.84, 0.38], [7.81, 4.56, 7.91], [0.82, 8.63, 8.46], [2.62, 0.22, 9.52], [4.24, 1.38, 2.38], [8.15, 8.23, 1.75], [2.1, 4.6, 6.44], [5.3, 6.69, 2.88], [0.77, 4.56, 3.19], [3.94, 6.23, 7.06], [9.41, 8.5, 6.21], [1.56, 2.32, 4.16], [0.4, 5.5, 9.79], [3.07, 4.6, 0.83], [3.71, 8.75, 8.29], [5.93, 3.77, 1.7], [8.67, 5.24, 5.57], [8.27, 5.32, 2.84], [5.1, 4.89, 9.05], [2.96, 7.16, 10.11], [1.95, 0.28, 6.69], [6.7, 2.8, 4.22], [7.02, 10.54, 5.76], [2.18, 9.93, 3.5], [10.53, 10.72, 5.04], [10.53, 6.21, 1.25], [8.38, 1.93, 6.37], [6.41, 7.52, 7.92], [7.38, 1.45, 1.49], [0.23, 2.61, 8.57], [6.9, 7.47, 5.02], [7.89, 4.26, 0.0], [8.41, 10.38, 3.37], [5.99, 2.8, 7.32], [8.96, 7.92, 9.7], [10.74, 7.53, 3.94]], "Zn": [[9.71, 7.87, 0.7], [7.33, 7.02, 3.06], [9.74, 4.81, 0.03], [2.1, 6.77, 6.61], [10.44, 7.09, 8.81], [9.28, 9.84, 9.33], [9.89, 6.65, 5.75], [10.1, 5.82, 3.08], [3.74, 3.57, 10.26], [7.01, 8.51, 9.67], [9.54, 9.13, 4.2], [1.56, 0.52, 4.69], [8.77, 0.94, 4.67], [5.77, 9.88, 4.44], [4.54, 5.05, 1.99], [0.14, 10.54, 0.97], [9.54, 1.85, 7.89], [5.5, 1.93, 1.09], [7.34, 6.21, 6.91], [4.65, 0.2, 9.83], [7.48, 8.82, 6.61], [8.76, 1.71, 10.83], [1.82, 1.5, 8.38], [2.82, 0.17, 1.98]], "Zr": [[7.81, 3.49, 2.2], [0.24, 9.72, 6.78], [4.66, 8.25, 1.36], [4.19, 4.07, 7.19], [3.67, 10.01, 6.59]]}}, "density": {"method": "The volume that VASP's r²SCAN+rVV10 gave after the learned potential's quench.", "known_error": "It was 4% from the measured density (root mean square) in 45 oxide glasses and dense films.", "g_per_cm3": 6.75}, "thermal_conductivity": {"method": "Calculated by the harmonic theory of Allen and Feldman, in r²SCAN+rVV10 without spin, by our plane-wave PAW DFT code. That relaxed the cell's atoms again at its volume, to 0.003 eV/Å, and found its force constants by perturbation theory, at 500 eV and Γ. They were interpolated to 4×4×4 wavevectors, with the long-ranged forces of the Born charges. A mode's diffusivity sums its couplings to the others by the heat flux, and we gave that sum's delta function a Gaussian's standard deviation of 0.95 meV, which is four spacings of the lower half of the modes. The modes have Bose–Einstein statistics, and the structure is frozen at every temperature. Anharmonicity, the long free paths of sound waves, any electrons' heat and a film's interfaces are left out.", "known_error": "It usually reads low, and it failed its check on films. For about 55 bulk oxide glasses at room temperature, it gave a median 0.8 of the measured value, and 0.65 to 1.1 for eight in ten. About a quarter of those were measured as diffusivities, which we multiplied by our own heat capacities. For 19 oxide and nitride films the median was 0.8 too, but that range was 0.5 to 1.6, and it predicted the changes between one laboratory's films no better than assuming none. In–Zn and In–Ga–Zn oxides read 0.45 to 0.75, and no oxide of Hf or Zr could be checked. Other temperatures are nearly unchecked, and the cold values can be much lower still, as Si₃N₄'s was at 100 K.", "at_300_k_w_per_m_k": 0.784, "along_x_y_and_z_at_300_k_w_per_m_k": [0.764, 0.813, 0.775], "by_temperature_w_per_m_k": {"100 K": 0.439, "150 K": 0.576, "200 K": 0.671, "250 K": 0.738, "300 K": 0.784, "400 K": 0.841, "500 K": 0.872, "600 K": 0.891}}, "dielectric_response": {"method": "Perturbation theory in r²SCAN+rVV10 by our DFT code, on a shifted 2×2×2 mesh, with the ions' part from the harmonic modes at Γ. One soft mode can dominate that part in a cell.", "known_error": "These weren't themselves checked against measurements. In 356 oxide cells both constants were a median 2% above those of a method in VASP, whose static constant erred by about 25% against measured oxides. That one was 1.6 to 1.8 times too high for five of nine films with much La or Zr, and only 0.4 to 0.6 of the four highest measured constants, those of Nb₂O₅, SrTa₂O₆, LaLuO₃ and a bismuth borate.", "electronic_dielectric_constant": 4.16, "static_dielectric_constant": 16.9, "mean_born_charges_e": {"Hf": 4.82, "In": 3.21, "O": -2.31, "Zn": 2.15, "Zr": 4.98}}, "run_times": ["r²SCAN+rVV10 relaxation, perturbation theory with a field and Allen–Feldman sums in our DFT code (101 atoms): 532 s on 16 vCPUs (AMD EPYC)."]}